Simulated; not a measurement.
{"material": "anatase TiO₂ with 1 Sc for Ti and 1 interstitial Li in 16 formula units, in the lowest arrangement found, stress-free", "wanted": "its permittivity, soft modes and gap, as a capacitor's dielectric", "series": ["anatase TiO₂ with 1 M for Ti and 1 interstitial Li in 16 formula units, in the lowest arrangement found, stress-free: M changes", "anatase TiO₂ with 1 Sc for Ti in 16 formula units, made neutral, in the lowest arrangement found, stress-free: what makes it neutral changes", "anatase TiO₂ with n times 1 Sc for Ti and 1 interstitial Li, in the lowest arrangement found, stress-free: the share changes"], "method": "Plane-wave PAW DFT in VASP 6.6.1 (a patched build, r10), at 0 K and without spin, in a neutral periodic cell, Ti₁₅ScLiO₃₂. It has a cutoff of 600 eV, mostly the GW potentials, a correction for Pulay stress, and 4 k-points, moved a quarter of a step off Γ. The learned potential PET-MAD relaxed all 6 distinct arrangements of the added and missing atoms. It then searched for distortions from 190 shaken starts, and PBEsol relaxed its lowest 6 minima and went on from the lowest. The arrangements had two searches, of which the second and longer favoured symmetric ones, and replaced the first only if PBEsol put it 3 meV per formula unit lower. Each functional relaxed the atoms and the lattice itself, and went on downhill wherever a vibration at Γ was unstable, alone or with a strain, whose stiffness was taken from the learned potential. So only distortions with this cell's period were tried. Force constants are by central differences: along all 144 directions in PBEsol, and along the soft and polar ones (23 in r²SCAN+rVV10 and 26 in the LDA) in the others, with PBEsol's between the rest. Optical permittivities and Born charges are by perturbation theory, which VASP doesn't have for meta-GGAs. So each permittivity that is labelled r²SCAN+rVV10 has that functional's structure and forces, but PBEsol's optical part and Born charges on that structure. For fields of 1 MV/cm, the atoms are relaxed at fixed strain under the field's forces on their zero-field Born charges, with the symmetry that the field leaves. Gaps are on a finer mesh through Γ. A hybrid's is for the r²SCAN+rVV10 structure, as PBEsol's gap there plus the hybrid's change from it on a coarse mesh. The dielectric-dependent hybrid is PBE0 with its share of exact exchange set to 1 over PBEsol's mean optical permittivity there.", "definitions": "Permittivities are relative and at fixed strain, for one domain with classical ions at 0 K, and have no part from moving walls, hopping defects or carriers. a, b and c are the conventional axes of the ideal anatase structure, as this cell deforms them. Where it shears them, values along a, b and c are along the three perpendicular directions that lie nearest to them. A mean is a third of the trace. A numerical range is for every force constant being 0.1 eV/Å² stiffer or softer, and a permittivity is given as over a value where a direction that carries a dipole is too flat to resolve. The permittivity between two fields is the change in electric displacement over the change in field, each applied to the relaxed cell. An axis's soft mode is the lowest transverse vibration that gives at least a tenth of the ions' permittivity along it, or else the one that gives most. Where several give about a tenth, a slight change in the forces can change which that is. A negative frequency is an imaginary one. A polar distortion is one that allows a polarisation which the ions on their ideal sites wouldn't, and may be only a dopant's off-centring. Shifts are from the nearest ideal sites, less the anions' mean shift. Their polarisation has no part from the electrons, and includes that of the atoms that move around a dopant or vacancy, which isn't ferroelectricity. Space groups hold within 0.012 Å, and coordinations are Hoppe's effective ones. A cell's framework is the bonds of the cations on Ti's sites, up to 1.3 times each one's mean length. The cell counts as its phase while it keeps most of the ideal framework's bonds, gains few others, and keeps roughly its shape, so it may be tilted, distorted, or rebuilt around a dopant.", "known_errors": ["Against measurements, where the first method is judged by marks that were set beforehand. In these checks alone, a cell with any polar distortion counts as having a 1/ε of 0, since none of the measured crystals is ferroelectric.", "1/ε of rutile, anatase, SnO₂ and GeO₂ at room temperature, in r²SCAN+rVV10, PBEsol and the LDA: 7 values are off by a mean 27%, 31% and 21%, or with signs −23%, −31% and −19% (mark 20%). That misses.", "1/ε of rutile, titanates and BaZrO₃ under 50 K, in r²SCAN+rVV10, PBEsol and the LDA: 6 values are off by a mean 32%, 49% and 31%, or with signs −27%, −49% and −2.7% (mark 20%). That misses.", "1/ε between undoped oxides or their axes, in r²SCAN+rVV10, PBEsol and the LDA: 20 changes are off by 23%, 24% and 26% of their mean size (mark 50%); the sign is right in 20, 20 and 20 of 20 (mark 80%). That passes. Scored again afterwards, with each polar cell's own permittivity: 20 changes are off by 24%, 26% and 26% of their mean size; the sign is right in 20, 19 and 20 of 20.", "1/ε with doping or alloying, in rutile, perovskites and MgO, where Al in rutile has only a sign, in r²SCAN+rVV10, PBEsol and the LDA: 7 changes are off by 132%, 122% and 136% of their mean size (mark 50%); the sign is right in 8, 5 and 7 of 10 (mark 80%). That misses. Scored again afterwards, with each polar cell's own permittivity: 7 changes are off by 62%, 72% and 63% of their mean size; the sign is right in 8, 6 and 7 of 10.", "SrTiO₃'s permittivity between ±1 MV/cm at room temperature, from a fit that is probably extrapolated, and which of two directions in rutile a field lowers more, in r²SCAN+rVV10, PBEsol and the LDA: 1 value is off by 39%, 54% and 17%, or with signs 39%, 54% and 17% (mark 30%); the sign is right in 1, 1 and 1 of 1 (mark 100%). That misses.", "Undoped oxides' soft modes at room temperature, in r²SCAN+rVV10, PBEsol and the LDA: 11 values are off by a mean 17%, 27% and 15%, or with signs −14%, −27% and −9% (mark 15%). That misses.", "Undoped oxides' lattice constants at room temperature, in r²SCAN+rVV10, PBEsol and the LDA: 12 values are off by a mean 0.2%, 0.3% and 1.2%, or with signs −0.2%, −0.3% and −1.2% (mark 0.5%). That passes.", "Undoped oxides' optical permittivity, which for the first method is PBEsol's on its structure, in r²SCAN+rVV10, PBEsol and the LDA: 7 values are off by a mean 15%, 16% and 15%, or with signs 15%, 16% and 15% (mark 10%). That misses.", "Undoped oxides' gaps, mostly optical ones, in HSE06, the dielectric-dependent hybrid, r²SCAN+rVV10, PBEsol and the LDA: 18 values are off by a mean 8%, 6%, 29%, 42% and 40%, or with signs −2.6%, 3.0%, −29%, −42% and −40% (mark 10%); 11 changes are off by 38%, 20%, 38%, 48% and 43% of their mean size (mark 50%); the sign is right in 10, 11, 10, 9 and 10 of 11 (mark 80%). That passes.", "A ferroelectric cell's permittivity is that of one frozen domain. So a dopant or strain that makes it more polar can lower it here, and yet raise it at room temperature, by bringing the Curie point nearer. No such permittivity has a check against measurements.", "A finer k-mesh moved a soft mode's force constant by up to 0.1 eV/Å² in rutile, anatase and SrTiO₃, which is about 3% of a permittivity of 100, and 30% of one of 1,000. Equivalent axes can differ by as much. Four cases were repeated whole on finer meshes, which moved their gaps by under 1%.", "In the first 63 repeats in Quantum ESPRESSO, with other potentials, PBEsol's 1/ε differed by a median 3%. Soft crystals differed more: KTaO₃'s permittivity was about 330 here and 2,500 there, and BaO's 109 and 75.", "A doped cell is one arrangement, and not an average over them. So the arrangement, and the cell's shape, can decide the sign of a change, and of a trend with the share.", "The learned potential slightly favours polar forms. Of the first 135 cells that were searched again from another seed, two ended lower, by 1 and 4 meV per formula unit. "], "doubts": ["Some of these results are doubtful; see the notes after them."], "static_permittivity_along_a_b_c": {"r²SCAN+rVV10": [84.4, 75.2, 26.3], "PBEsol": [113, 91.2, 28.1], "LDA": [64.7, 62.8, 25.9]}, "mean_static_permittivity": {"r²SCAN+rVV10": 62.0, "PBEsol": 77.3, "LDA": 51.1}, "optical_permittivity_along_a_b_c": {"PBEsol on the r²SCAN+rVV10 structure": [6.64, 6.59, 6.05], "PBEsol": [6.63, 6.57, 6.05], "LDA": [6.67, 6.61, 6.06]}, "along a (the most polarisable axis in PBEsol)": {"static_permittivity's_numerical_range": {"r²SCAN+rVV10": [80.7, 89.2], "PBEsol": [103, 127], "LDA": [63.2, 66.4]}, "permittivity_between_fields_of_±1_MV_per_cm": {"r²SCAN+rVV10": 72.2, "PBEsol": 80.2, "LDA": 61.9}, "polarisation_gained_in_each_field_uC_per_cm2": {"r²SCAN+rVV10": [6.31, 6.31], "PBEsol": [7.02, 7.02], "LDA": [5.39, 5.39]}, "energy_stored_in_each_field_J_per_cm3": {"r²SCAN+rVV10": [2.95, 2.95], "PBEsol": [3.13, 3.13], "LDA": [2.63, 2.63]}}, "soft_mode_along_a_b_c_per_cm": {"r²SCAN+rVV10": [60, 137, 336], "PBEsol": [51, 65, 318], "LDA": [247, 158, 341]}, "its_share_of_the_ions'_permittivity": {"r²SCAN+rVV10": [0.18, 0.14, 0.6], "PBEsol": [0.35, 0.12, 0.11], "LDA": [0.39, 0.14, 0.52]}, "the_cell's_lowest_and_highest_optical_vibration_per_cm": {"PBEsol": [50, 813]}, "gap_eV": {"r²SCAN+rVV10": 2.46, "PBEsol": 2.07, "LDA": 2.04, "HSE06": 3.61, "dielectric-dependent hybrid": 3.48}, "dielectric-dependent_hybrid's_share_of_exact_exchange": 0.156, "space_group": {"r²SCAN+rVV10": "Pmm2, with a polar distortion", "PBEsol": "Pmm2, barely polar", "LDA": "Pmm2, with a polar distortion"}, "a_b_c_A": {"r²SCAN+rVV10": [3.799, 3.813, 9.507], "PBEsol": [3.794, 3.808, 9.528], "LDA": [3.766, 3.78, 9.433]}, "angles_deg": {"r²SCAN+rVV10": [90.0, 90.0, 90.0], "PBEsol": [90.0, 90.0, 90.0], "LDA": [90.0, 90.0, 90.0]}, "volume_per_formula_unit_A3": {"r²SCAN+rVV10": 34.43, "PBEsol": 34.42, "LDA": 33.57}, "mean_polar_shift_of_Ti_along_a_b_c_A": {"r²SCAN+rVV10": [0.0, 0.0, -0.002], "PBEsol": [0.0, 0.0, -0.001], "LDA": [0.0, 0.0, -0.002]}, "polarisation_of_the_ions'_shifts_by_formal_charges_uC_per_cm2": {"r²SCAN+rVV10": 1.0, "PBEsol": 0.9, "LDA": 1.1}, "what_explains_them_in_r²SCAN+rVV10": {"by_element": {"Sc": {"mean_bond_A": 2.056, "shortest_bond_A": 2.024, "coordination": 5.8, "largest_shift_A": 0.01, "mean_PBEsol_born_charge_along_a_b_c_e": [4.51, 4.5, 4.1]}, "Ti": {"mean_bond_A": 1.948, "shortest_bond_A": 1.883, "coordination": 5.9, "largest_shift_A": 0.06, "mean_PBEsol_born_charge_along_a_b_c_e": [6.48, 6.43, 5.64]}, "O": {"largest_shift_A": 0.21, "mean_PBEsol_born_charge_along_a_b_c_e": [-3.21, -3.18, -2.8]}, "Li": {"mean_bond_A": 1.922, "shortest_bond_A": 1.896, "coordination": 4.3, "largest_shift_A": 0.28, "mean_PBEsol_born_charge_along_a_b_c_e": [0.94, 0.9, 0.96]}}, "framework's_bonds": {"ideal": 96, "lost": 0, "new": 0}, "valence_edge": {"over_the_mean_potential_at_the_oxygen_cores_eV": 122.35, "elements'_shares": {"O": 0.97}}, "conduction_edge": {"over_the_mean_potential_at_the_oxygen_cores_eV": 124.81, "elements'_shares": {"Ti": 0.97}}}, "changes": {"from": "anatase TiO₂, stress-free", "1000 over the mean static permittivity": {"r²SCAN+rVV10": -4.9, "PBEsol": -6.4, "LDA": -2.8, "methods_agree_on_the_sign": "yes"}, "the permittivity between fields of ±1 MV/cm along the most polarisable axis": {"r²SCAN+rVV10": 14.9, "PBEsol": 17.6, "LDA": 8.8, "methods_agree_on_the_sign": "yes"}, "the gap, in eV": {"r²SCAN+rVV10": -0.09, "PBEsol": -0.07, "LDA": -0.07, "HSE06": -0.08, "dielectric-dependent hybrid": -0.02, "methods_agree_on_the_sign": "too close to tell"}}, "r²SCAN+rVV10_structure": {"cell_A": [[7.598, 0.0, 0.0], [0.0, 7.625, 0.0], [0.0, 0.0, 9.507]], "fractional_positions": {"Sc": "0.0000 0.0000 0.0020", "Ti": "0.2550 0.2551 0.5013; 0.0000 0.2533 0.2506; 0.2497 0.0000 0.7494; 0.0000 0.5000 0.0040; 0.2550 0.7449 0.5013; 0.0000 0.7467 0.2506; 0.2499 0.5000 0.7531; 0.5000 0.0000 0.9958; 0.7450 0.2551 0.5013; 0.5000 0.2488 0.2471; 0.7503 0.0000 0.7494; 0.5000 0.5000 0.0015; 0.7450 0.7449 0.5013; 0.5000 0.7512 0.2471; 0.7501 0.5000 0.7531", "O": "0.0000 0.0000 0.2308; 0.2531 0.2518 0.7075; 0.0000 0.2484 0.4630; 0.2586 0.0000 0.9506; 0.2394 0.0000 0.5361; 0.0000 0.2585 0.0504; 0.2521 0.2539 0.2936; 0.0000 0.0000 0.7783; 0.0000 0.5000 0.2178; 0.2531 0.7482 0.7075; 0.0000 0.7516 0.4630; 0.2502 0.5000 0.9593; 0.2511 0.5000 0.5412; 0.0000 0.7415 0.0504; 0.2521 0.7461 0.2936; 0.0000 0.5000 0.7939; 0.5000 0.0000 0.2066; 0.7469 0.2518 0.7075; 0.5000 0.2462 0.4606; 0.7414 0.0000 0.9506; 0.7606 0.0000 0.5361; 0.5000 0.2503 0.0417; 0.7479 0.2539 0.2936; 0.5000 0.0000 0.7817; 0.5000 0.5000 0.2080; 0.7469 0.7482 0.7075; 0.5000 0.7538 0.4606; 0.7498 0.5000 0.9593; 0.7489 0.5000 0.5412; 0.5000 0.7497 0.0417; 0.7479 0.7461 0.2936; 0.5000 0.5000 0.7930", "Li": "0.0000 0.0000 0.4710"}}, "notes_on_the_results": {"doubts": ["In r²SCAN+rVV10 and the LDA the cell is polar, so its permittivity may be a frozen ferroelectric's, and far from that at room temperature."]}, "run_times": ["a search with the learned potential PET-MAD (49 atoms): 339 s on 16 vCPUs (AMD EPYC).", "a search with the learned potential PET-MAD (49 atoms): 234 s on 32 vCPUs (AMD EPYC).", "PBEsol relaxation in VASP, 7 runs (49 atoms): 233 to 596 s each on 32 vCPUs (AMD EPYC, Intel Xeon).", "PBEsol forces on displaced atoms in VASP, 4 runs (49 atoms): 1,558 to 2,610 s each on 32 vCPUs (AMD EPYC, Intel Xeon).", "r²SCAN+rVV10 relaxation in VASP (49 atoms): 1,218 s on 32 vCPUs (AMD EPYC).", "PBEsol permittivity and Born charges by perturbation theory in VASP, 2 runs (49 atoms): 1,434 to 2,060 s each on 32 vCPUs (AMD EPYC, Intel Xeon).", "r²SCAN+rVV10 forces on displaced atoms in VASP, 5 runs (49 atoms): 970 to 2,719 s each on 32 vCPUs (AMD EPYC, Intel Xeon).", "r²SCAN+rVV10 relaxation under constant forces in VASP, 2 runs (49 atoms): 968 to 1,886 s each on 32 vCPUs (AMD EPYC, Intel Xeon).", "r²SCAN+rVV10 levels on a fine mesh in VASP (49 atoms): 1,346 s on 32 vCPUs (Intel Xeon).", "PBEsol relaxation under constant forces in VASP (49 atoms): 487 s on 32 vCPUs (Intel Xeon).", "PBEsol levels on a fine mesh in VASP, 2 runs (49 atoms): 921 to 1,108 s each on 32 vCPUs (AMD EPYC).", "LDA relaxation in VASP (49 atoms): 308 s on 32 vCPUs (AMD EPYC).", "LDA forces on displaced atoms in VASP, 3 runs (49 atoms): 306 to 2,357 s each on 32 vCPUs (AMD EPYC, Intel Xeon).", "LDA permittivity and Born charges by perturbation theory in VASP (49 atoms): 1,982 s on 32 vCPUs (Intel Xeon).", "LDA relaxation under constant forces in VASP (49 atoms): 249 s on 32 vCPUs (Intel Xeon).", "LDA levels on a fine mesh in VASP (49 atoms): 1,186 s on 32 vCPUs (AMD EPYC).", "HSE06 single point in VASP (49 atoms): 1,343 s on 32 vCPUs (Intel Xeon).", "dielectric-dependent hybrid single point in VASP (49 atoms): 1,368 s on 32 vCPUs (AMD EPYC)."]}